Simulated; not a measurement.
{"material": "amorphous Ge₂₂Se₅₃Te₂₅", "family": "infrared chalcogenide glasses", "design": {"base": "Se", "second": "Ge", "second_percent": 22, "third": "Te", "third_percent": 25, "fourth": null, "fourth_percent": 0}, "nominal_atomic_percent": {"Ge": 22.0, "Se": 53.0, "Te": 25.0}, "method": "One cell of this glass, which learned potentials quenched from the melt and DFT then relaxed. One cell's values scatter about the glass's. The melts were cooled under a load, which was chosen to bring six trial glasses near their measured densities. So fast a quench leaves more disorder than a real glass has, and the composition may really crystallise or unmix. VASP then calculated the cells in r²SCAN+rVV10 at one k-point, without spin. A cell counts as relaxed if no force is over 0.15 eV/Å. A learned potential proposes how the ions follow a strain or a field, and directions in which it slides are pinned. That can leave one cell's modulus a fifth too high. The moduli are Voigt's averages, an upper bound. Neighbours are counted within 0.4 Å of the sum of their covalent radii but not across four-membered rings, and their means are over the atoms. The mean bond length averages each kind of bond's median. The formation energy is from the elements' crystals and molecules, whose runs had their own cutoff and k-meshes, with no correction. The electrons' responses are plain r²SCAN's. The spectrum is of independent electrons on a finer mesh, with the empty bands raised by HSE06's shift. Tauc's line is fitted where α is 100,000 to 400,000 per cm. The index is at 1550 nm, from that spectrum alone. The index leaves out the defects' absorption, below the Tauc gap or under 0.25 eV in r²SCAN. A nearly gapless cell's index can be a fifth from the others'.", "check_against_measurements": {"summary": "Against measurements on chalcogenide films and glasses, this method's mean error, and its root-mean-square error in a change, were: density 3% low and 4% (32 cases, and 1 with no value); Young's modulus 14% low and 20% (32 cases); index 7% high and 11% (18 cases); dielectric constant κ 4% high and 24% (8 cases, and 2 with no value); Tauc gap 22% low and 29% (27 cases). Over amorphous materials of all sorts, they were 1% high and 2% for 50 bond lengths, and 1% high and 13% for 53 coordination numbers. Between like materials the Tauc gap did no better than predicting no change. There were too few cases to judge dielectric constant κ. No formation energy or thermal conductivity was compared.", "properties": {"density": {"bar": "met", "least_change_taken_as_resolved": "10%"}, "Young's modulus": {"bar": "missed, with an error in a change of 20%, against a bar of 13% and 44% for predicting no change", "least_change_taken_as_resolved": "22%"}, "refractive index": {"bar": "missed, with an error in a change of 11%, against a bar of 3.5% and 22% for predicting no change", "least_change_taken_as_resolved": "13%"}, "mean bond length": {"bar": "missed, with an error in a change of 2.7% among films, against a bar of 2% and 22% for predicting no change", "least_change_taken_as_resolved": "4%"}, "mean coordination number": {"bar": "missed, with an error in a change of 13% (15% among films), against a bar of 10% and 69% for predicting no change", "least_change_taken_as_resolved": "17%"}}, "failed": {"Tauc gap, between like materials": "an error in a change of 29%, against a bar of 9% and 24% for predicting no change"}}, "atoms_in_the_cell": {"Ge": 22, "Se": 53, "Te": 25}, "density_g_per_cm3": 4.687, "youngs_modulus_gpa": 17.421, "mean_coordination": 2.5, "mean_bond_length_angstrom": 2.468, "formation_energy_ev_per_atom": -0.1, "static_dielectric_constant": 12.827, "refractive_index": 2.967, "tauc_gap_ev": 0.944, "bulk_modulus_gpa": 12.87, "shear_modulus_gpa": 6.835, "electronic_dielectric_constant": 8.542, "hse06_gap_between_levels_at_gamma_ev": 0.927, "failures": [], "structure_from_the_learned_potential": {"cubic_cell_side_angstrom": 14.673, "positions_angstrom": {"Ge": [[0.105, 3.17, 3.697], [13.774, 1.916, 10.107], [8.73, 4.685, 12.076], [8.081, 12.244, 0.55], [3.757, 12.878, 5.139], [14.427, 13.184, 0.323], [4.732, 13.661, 1.228], [12.046, 10.234, 14.508], [5.441, 10.173, 0.979], [14.648, 7.671, 14.546], [0.495, 12.544, 4.032], [3.394, 7.278, 0.735], [10.961, 13.827, 14.201], [4.69, 3.919, 6.811], [1.583, 4.441, 0.533], [2.379, 8.095, 8.341], [1.657, 14.339, 11.651], [6.337, 5.201, 14.398], [7.196, 4.337, 5.027], [13.835, 8.603, 9.257], [10.884, 1.942, 11.917], [1.527, 11.259, 9.751]], "Se": [[7.89, 4.44, 2.79], [6.732, 3.588, 12.69], [11.66, 10.049, 6.87], [8.048, 6.759, 14.548], [5.828, 3.969, 1.711], [0.133, 2.787, 1.354], [11.82, 7.665, 10.12], [13.838, 10.867, 9.994], [1.141, 10.255, 3.894], [3.925, 0.107, 12.291], [10.03, 13.125, 1.577], [1.627, 13.698, 5.765], [2.363, 5.818, 2.259], [0.794, 12.511, 12.962], [11.314, 11.858, 12.858], [5.103, 8.11, 2.105], [14.315, 1.678, 7.841], [1.59, 6.867, 6.55], [0.335, 5.569, 13.518], [11.985, 0.408, 10.503], [10.339, 9.309, 1.171], [9.463, 4.53, 5.886], [9.636, 3.309, 10.391], [8.264, 6.905, 11.278], [12.851, 12.725, 4.468], [8.883, 12.286, 7.9], [0.765, 1.846, 11.793], [12.959, 0.322, 14.601], [13.151, 8.717, 13.02], [13.158, 4.195, 10.241], [9.384, 0.621, 13.224], [4.56, 7.572, 9.128], [3.148, 10.626, 11.432], [5.939, 9.832, 13.375], [2.352, 2.71, 4.235], [2.442, 3.203, 6.545], [1.024, 7.557, 10.233], [2.193, 10.409, 7.67], [6.206, 2.355, 5.855], [1.5, 13.64, 9.405], [4.273, 6.121, 13.502], [13.324, 1.426, 4.342], [6.651, 14.047, 14.576], [5.532, 5.886, 5.756], [1.982, 8.958, 14.53], [7.136, 11.061, 2.358], [3.496, 3.379, 14.166], [13.78, 7.935, 2.061], [1.127, 13.909, 2.153], [3.547, 11.642, 0.943], [13.651, 11.173, 1.297], [12.242, 3.307, 13.23], [13.845, 5.231, 4.481]], "Te": [[11.169, 6.704, 7.831], [5.121, 12.61, 7.342], [4.539, 0.986, 8.823], [9.866, 2.167, 6.737], [8.392, 10.645, 13.156], [7.298, 9.222, 5.715], [4.75, 3.75, 9.397], [8.283, 9.334, 8.244], [12.972, 12.205, 6.99], [9.509, 0.868, 4.361], [5.08, 14.58, 3.637], [11.038, 9.871, 3.715], [10.228, 4.994, 14.152], [3.623, 10.379, 4.452], [11.367, 2.234, 2.88], [7.464, 13.344, 6.035], [12.342, 5.885, 2.522], [13.066, 4.06, 7.667], [9.291, 7.857, 4.358], [7.2, 0.887, 9.694], [3.03, 0.715, 14.602], [8.346, 6.37, 8.761], [7.725, 12.964, 10.173], [13.86, 8.271, 6.63], [5.129, 9.937, 9.959]]}}, "structure_relaxed_by_dft": {"cubic_cell_side_angstrom": 14.704, "positions_angstrom": {"Ge": [[14.701, 3.183, 3.587], [13.768, 1.921, 10.117], [8.759, 4.636, 12.157], [8.092, 12.279, 0.597], [3.822, 12.88, 5.147], [14.445, 13.213, 0.38], [4.739, 13.721, 1.281], [12.095, 10.235, 14.578], [5.437, 10.236, 1.044], [0.02, 7.683, 14.547], [0.552, 12.579, 4.033], [3.423, 7.278, 0.743], [10.987, 13.824, 14.27], [4.549, 3.804, 6.762], [1.614, 4.45, 0.501], [2.472, 8.252, 8.196], [1.568, 14.402, 11.707], [6.354, 5.168, 14.498], [7.17, 4.386, 5.171], [13.935, 8.634, 9.196], [10.925, 1.917, 11.998], [1.473, 11.343, 9.785]], "Se": [[7.857, 4.484, 2.915], [6.76, 3.536, 12.809], [11.712, 10.122, 6.82], [8.05, 6.741, 14.619], [5.817, 3.984, 1.809], [0.038, 2.88, 1.229], [11.936, 7.705, 10.103], [13.843, 10.862, 10.035], [1.218, 10.313, 3.699], [3.873, 0.083, 12.293], [10.052, 13.125, 1.622], [1.689, 13.711, 5.777], [2.379, 5.807, 2.262], [0.735, 12.557, 13.023], [11.299, 11.84, 12.925], [5.118, 8.13, 2.116], [14.357, 1.642, 7.883], [1.734, 7.102, 6.343], [0.481, 5.62, 13.461], [12.014, 0.37, 10.597], [10.452, 9.252, 1.237], [9.469, 4.604, 5.905], [9.613, 3.221, 10.463], [8.266, 6.842, 11.347], [12.922, 12.825, 4.458], [8.945, 12.242, 8.002], [0.727, 1.894, 11.826], [12.956, 0.305, 0.012], [13.215, 8.749, 13.052], [13.171, 4.205, 10.257], [9.425, 0.639, 13.355], [4.652, 7.797, 9.028], [3.055, 10.68, 11.476], [5.896, 10.065, 13.443], [2.229, 2.569, 4.041], [2.368, 2.963, 6.368], [1.144, 7.604, 10.083], [2.218, 10.605, 7.677], [6.295, 2.352, 6.025], [1.348, 13.715, 9.462], [4.282, 6.056, 13.558], [13.179, 1.432, 4.048], [6.647, 14.074, 14.638], [5.392, 5.848, 5.848], [2.04, 8.977, 14.554], [7.155, 11.102, 2.417], [3.529, 3.342, 14.213], [13.905, 7.912, 2.058], [1.111, 14.013, 2.177], [3.518, 11.702, 1.094], [13.717, 11.179, 1.327], [12.27, 3.343, 13.254], [13.783, 5.207, 4.502]], "Te": [[11.348, 6.654, 7.837], [5.235, 12.285, 7.27], [4.436, 0.791, 8.891], [10.031, 2.193, 6.598], [8.409, 10.694, 13.23], [7.468, 9.024, 5.723], [4.304, 3.525, 9.347], [8.357, 9.233, 8.3], [12.928, 12.353, 6.95], [9.374, 0.981, 4.25], [5.118, 14.634, 3.683], [11.21, 9.954, 3.734], [10.271, 4.987, 14.222], [3.602, 10.372, 4.616], [11.199, 2.367, 2.702], [7.588, 13.338, 6.16], [12.354, 5.94, 2.523], [13.043, 4.083, 7.67], [9.575, 7.836, 4.408], [7.143, 0.932, 9.636], [3.001, 0.69, 14.633], [8.524, 6.319, 8.834], [7.866, 13.156, 10.304], [13.903, 8.431, 6.554], [5.087, 10.111, 10.056]]}}, "run_times": ["melt and quench on a learned NEP in LAMMPS, and an anneal on PET-MAD-S 1.6, 6 runs (100 atoms): 656 to 693 s each on 4 vCPUs (Intel Xeon).", "r²SCAN+rVV10 relaxation in VASP, 6 runs (100 atoms): 715 to 3,856 s each on 16 vCPUs (AMD EPYC, Intel Xeon).", "r²SCAN response to a field in VASP, 3 runs (100 atoms): 1,341 to 2,072 s each on 16 vCPUs (AMD EPYC, Intel Xeon).", "r²SCAN+rVV10 force constants in VASP, 3 runs (100 atoms): 494 to 791 s each on 16 vCPUs (AMD EPYC).", "r²SCAN+rVV10 elastic constants in VASP, 6 runs (100 atoms): 913 to 1,712 s each on 16 vCPUs (AMD EPYC, Intel Xeon).", "HSE06 levels in VASP, 4 runs (100 atoms): 195 to 284 s each on 16 vCPUs (AMD EPYC).", "r²SCAN optical spectrum in VASP, 4 runs (100 atoms): 480 to 835 s each on 16 vCPUs (AMD EPYC).", "r²SCAN response to a field in VASP, with no result: 76 s on 16 vCPUs (Intel Xeon)."]}